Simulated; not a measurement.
{"formula": "LuMnO3", "space_group": "Pnma", "property": "refractive index and optical absorption", "method": {"name": "r²SCAN+U by independent particles, moved to HSE06's gap, without excitons, local fields, phonons or spin–orbit coupling", "program": "dft", "known_error": "We have no test on magnets, and in our tests on 54 other crystals with direct gaps over 1.2 eV, it missed the refractive index measured below the gap by 3% on average."}, "notes": ["r²SCAN puts lutetium's filled 4f level too high, so it may form the valence top here or mix into it, where a real crystal's doesn't.", "HSE06 can hold up moments and open a false gap in a compound that is really a metal, as many with one d electron or a mixed valence are.", "The onsets share the error of HSE06's gap. In our tests on 44 magnetic insulators of 3d metals, HSE06 missed the measured gap, mostly an edge of absorption, by 0.7 eV on average, and was usually too wide.", "Coordinates of k are in the reciprocal axes of the conventional cell.", "The remaining notes are on the crystal's structure and ground state.", "A real form can lie above another if it is made at high pressure or temperature. DFT can also misrank two forms, as r²SCAN puts rutile above anatase, and hcp Co above bcc.", "In our tests on oxides, the gap in r²SCAN with a U missed measured ones by 0.5 eV on average, and was about as often too wide as too narrow.", "r²SCAN+U can choose the wrong magnetic order, or give one to a crystal that really has none."], "caution": "Some of these results are doubtful; see the notes after them.", "values": {"refractive_index_at_long_wavelengths": 2.25, "electronic_permittivity": 5.08, "refractive_index_at_589_nm": 2.4, "refractive_index_at_589_nm_by_polarisation": {"along a": 2.4, "along b": 2.28, "along c": 2.52}, "birefringence_at_long_wavelengths": 0.145, "birefringence_at_589_nm": 0.235, "abbe_number": null, "onset_of_direct_absorption_at_1_per_μm_eV": 2.71, "onset_above_band_gap_eV": 0.77, "onset_of_direct_absorption_at_10_per_μm_eV": 2.95, "direct_absorption_at_589_nm_per_μm": 0.028, "efficiency_of_an_ideal_solar_cell_0.5_μm_thick_by_direct_absorption_percent": 6.5}, "structure": {"cell": {"a": 5.775, "b": 7.327, "c": 5.205}, "sites": [["Lu", "4c", 0.0849, 0.25, 0.4808], ["Mn", "4a", 0, 0, 0], ["O", "4c", 0.4536, 0.25, 0.6252], ["O", "8d", 0.1707, 0.5586, 0.6974]], "relaxed_in": "r²SCAN+U (U = 1.7 eV on Mn)", "starting_structure": "a calculated one from the Materials Project"}, "ground_state": {"method": "r²SCAN+U", "program": "dft", "energy_above_hull_meV_per_atom": 34, "magnetic_order": "ferromagnetic"}, "notes_on_the_results": {"notes": ["Every transition is moved up by 1.40 eV, which makes the least direct gap 1.96 eV, as in HSE06. The band gap in HSE06 is 1.94 eV, and without phonons nothing is absorbed between the two.", "The transition across r²SCAN+U's least direct gap, at a point near k = (0.02, 0, 0.25), is forbidden or nearly so: its Kane energy 2|p|²/m is under 0.01 eV. No transition at that point up to 3.0 eV higher has a mean Kane energy of 1 eV.", "Direct absorption that is under 1 per μm, but can still matter in a thick piece, begins at the least direct gap of 1.96 eV.", "Some polarisation reaches 1 per μm at 2.70 eV, and at 2.96 eV all of them do, a spread of 0.26 eV. By axis, it is first reached at 2.70 eV along a, 2.96 eV along b and 2.72 eV along c.", "Up to 9 eV, the mean ε₂, smoothed, has peaks of 4.7 at 3.5 eV, 1.6 at 5.2 eV and 3.8 at 6.8 eV.", "Light of 589 nm lies above the direct gap, so the index there is the real part of a complex one, which we haven't tested and which can change fast with the wavelength. The mean index rises by 0.1916 from 656 to 486 nm, for an Abbe number of 7.3, which doesn't count, since the crystal absorbs at or near those wavelengths.", "Sunlight (AM1.5G) offers 16.1 mA/cm² above the band gap of 1.94 eV, of which a film 500 nm thick on a mirror, with no reflection at its front, absorbs 4.4. With only the radiative loss of a perfect absorber with that gap, a film's efficiency would be 6.5%. That is as uncertain as the absorption near the edge.", "The shift exceeds the gap that it corrects, so the strength of the absorption near the edge is uncertain. Where that absorption is strong, the index is uncertain too, even at long wavelengths. In a magnet one shift for all transitions is crude, and those within an ion's own shell, which colour many such crystals, are missing.", "The remaining notes are on the crystal's structure and ground state.", "The crystal lies 34 meV per atom above another structure of this formula, a measured one (COD 2200582) in space group P6_3cm.", "The gap depends on the magnetic order: on the k-points of the final runs in r²SCAN+U, an order with opposed spins at +4.3 meV per Mn has a gap about 0.8 eV wider than the given order's."]}, "run_times": {"this_property": ["HSE06 single point with band energies (20 atoms, 36 k-points, bands at 7 k-points, spin-polarised): 72 s on 16 vCPUs (AMD EPYC).", "r²SCAN+U single point with independent-particle optics, 2 runs (20 atoms, 192 k-points, spin-polarised): 54 s (1 k-point for the optics, 65 empty bands) and 15 min (92 empty bands) on 16 vCPUs (AMD EPYC).", "Together these used 4.6 vCPU-hours."]}}